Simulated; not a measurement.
{"formula": "YIr", "space_group": "Pm-3m", "property": "relaxed structure and ground state", "method": {"name": "vdW-DF3-opt2", "program": "VASP 6.6.1", "in_general": "The crystal is relaxed with density functional theory in VASP, a plane-wave PAW code, using vdW-DF3-opt2, a nonlocal van der Waals functional, with spin. DFT starts from a learned potential's guess (PET-MAD or PET-OMat) where that lies near the starting structure, and from the starting structure too where the guess goes far. A few collinear magnetic orders are tried wherever a moment survives, and the relaxation keeps the starting symmetry unless such an order lowers it. All this is at 0 K, for perfectly ordered crystals, without zero-point energy, spin–orbit coupling or a Hubbard U. VASP gives the energies, forces and stresses, and our own optimiser moves the atoms and the cell, with the stress corrected for the finite cutoff."}, "values": {"volume_Å3_per_atom": 19.74, "density_g_per_cm3": 11.82, "formation_energy_eV_per_atom": -0.836, "band_gap_eV": 0.0, "magnetic_order": "none"}, "structure": {"cell": {"a": 3.405}, "sites": [["Y", "1a", 0, 0, 0], ["Ir", "1b", 0.5, 0.5, 0.5]], "relaxed_in": "vdW-DF3-opt2", "starting_structure": "a measured one from the Crystallography Open Database", "before_relaxation": {"space_group": "Pm-3m", "cell": {"a": 3.4}, "sites": [["Y", "1a", 0, 0, 0], ["Ir", "1b", 0.5, 0.5, 0.5]]}}, "measured": ["Measured at an unlisted temperature: a = 3.400 Å (Zeitschrift für Metallkunde 80, 192, 1989; COD 1523282). The relaxed volume is 0.4% larger."], "notes_on_the_results": {"notes": ["Relaxed YIr: space group Pm-3m, 2 atoms in the primitive cell, 19.74 Å³ per atom, 11.82 g/cm³", "Neighbours: Y has 8 Ir at 2.95 Å and 6 Y at 3.41 Å. Ir has 8 Y at 2.95 Å and 6 Ir at 3.41 Å.", "Formation energy: −0.836 eV per atom, from hcp Y (space group P6_3/mmc) and fcc Ir (space group Fm-3m).", "Magnetism: no moments. No lower state came from starting with parallel or opposed spins. The first, coarse run had moments, which died in the relaxation.", "Band gap (vdW-DF3-opt2): none, so it is a metal. The density of states at the Fermi level, averaged over about 0.1 eV, is 0.44 per eV per atom."]}, "run_times": {"this_calculation": ["VASP, vdW-DF3-opt2 single point, 8 runs (light settings): from 13 s (2 atoms, 1,024 k-points) to 71 s (4 atoms, 512 k-points, spin-polarised) on 16 vCPUs (AMD EPYC), summing to 4.7 min.", "The learned potential PET-OMat, finite-difference Hessian to precondition DFT's relaxation, 3 runs (2 atoms): 7 to 9 s each on 4 vCPUs (AMD EPYC), summing to 23 s.", "VASP, vdW-DF3-opt2 relaxation, 3 runs (2 atoms, 3 steps): from 67 s to 76 s (both of those: 1,372 k-points, spin-polarised) on 16 vCPUs (AMD EPYC), summing to 3.5 min.", "VASP, vdW-DF3-opt2 single point with band energies (2 atoms, 1,024 k-points, bands at 118 k-points): 29 s on 16 vCPUs (Intel Xeon).", "Together these used 2.3 vCPU-hours."]}}